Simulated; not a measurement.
{"formula": "C14H10N6S4Zn", "space_group": "P2_12_12", "property": "point defect", "of": {"defect": "N vacancy", "site": ["N", "4c", 0.1107, 0.0511, 0.4029]}, "method": {"name": "HSE06 supercell at one k-point, with the atoms held where r²SCAN+rVV10 left them after a search in PBEsol, and corrected for its size", "program": "VASP 6.6.1, with our DFT code for the band gap and the permittivities, and pydefect 0.10.1 for the correction", "known_error": "Seven anion vacancies' levels were 0.5 eV from measured ones on average."}, "notes": ["Only the nearest neighbours are listed, so longer bonds may be left out."], "caution": "Some of these results are doubtful; see the notes after them.", "structure": {"cell": {"a": 12.85, "b": 12.652, "c": 5.391}, "sites": [["Zn", "2a", 0, 0, 0.1842], ["C", "4c", 0.0343, 0.3807, 0.132], ["C", "4c", 0.0365, 0.4551, 0.9413], ["C", "4c", 0.0817, 0.8233, 0.8363], ["C", "4c", 0.1022, 0.2967, 0.1247], ["C", "4c", 0.109, 0.4448, 0.7505], ["C", "4c", 0.17, 0.0547, 0.5684], ["C", "4c", 0.1766, 0.3604, 0.7536], ["N", "4c", 0.047, 0.8834, 0.9802], ["N", "4c", 0.1107, 0.0511, 0.4029], ["N", "4c", 0.1705, 0.2893, 0.9375], ["H", "4c", 0.0225, 0.6151, 0.2801], ["H", "4c", 0.1033, 0.2334, 0.2596], ["H", "4c", 0.1153, 0.5029, 0.6039], ["H", "4c", 0.217, 0.2228, 0.9279], ["H", "4c", 0.2362, 0.3465, 0.6144], ["S", "4c", 0.1294, 0.7381, 0.6433], ["S", "4c", 0.2468, 0.5581, 0.206]], "relaxed_in": "r²SCAN+rVV10", "starting_structure": "a measured one from the Crystallography Open Database"}, "values": {"host_band_gap_eV": 2.63, "stable_charges": [1, 0], "further_charges_may_be_stable": true, "transition_levels": [{"charges": "+1/0", "above_valence_band_eV": 1.97, "below_conduction_band_eV": 0.67}]}, "ground_state": {"method": "r²SCAN+rVV10", "program": "our DFT code", "energy_above_hull_meV_per_atom": 227, "magnetic_order": "none"}, "notes_on_the_results": {"notes": ["Charges from +3 to −1 were calculated, in a supercell of 140 atoms whose images lie 10.8 Å apart. There, at one mean-value k-point, away from Γ, VASP relaxed ten defect structures with PBEsol, and then, with r²SCAN+rVV10, the best at each charge that the defect held. A relaxation stops, often at its first step in the second functional, once it is predicted to gain under 4 meV more in the first or 8 meV in the second, and that gain is counted. One that runs out of steps may have up to 50 meV left. The size correction (after Kumagai and Oba) uses a static permittivity of 5.1 to 5.4 by axis. Of two sites it is on the one that is lowest at a charge of +1, by 0.02 eV in PBEsol. Its other charges were started only there, and on another site its levels may differ.", "VASP then ran HSE06 on two of the defect's structures and on the perfect cell, with the atoms held. Those are the states that were stable in r²SCAN or might become so, and the hybrid hasn't tested any other charge. The valence-band top is the perfect cell's highest level, moved by r²SCAN's step from its k-point to the true top, and the gap of 2.6 eV is HSE06's by our DFT code.", "As the Fermi level rises through the gap, the defect's charge seems to go from +1 to 0. (+1/0) lies 1.97 eV above the valence-band top and 0.67 eV below the conduction-band bottom. No negative state was found to be stable in the gap (but no starting structure put a second electron into the first one's distortion).", "Counting from the valence-band top, the study from r²SCAN+rVV10's energies, in the same gap, has (+1/0) at 1.10 eV. That study's energy at a charge of 0 isn't plain r²SCAN's, whose self-interaction tends to spread a carrier. The trapped electron's energy is taken from its orbital, as calculated in the same structure without that carrier.", "At a charge of +1, one S atom nearby moves 1.4 Å towards the site, and then has 1 C at 1.51 Å. At a charge of 0, with one unpaired electron and 67% of the atoms' spin on one C, its nearest C (at first 1.17 Å away) moves about 0.8 Å inwards.", "At a charge of +1, HSE06 leaves a force of 1.6 eV/Å, net of any in the perfect cell, on an atom, so that state might gain up to some tenths of an eV by relaxing. With self-interaction taken out, the study in r²SCAN traps an electron 1.53 eV from the conduction-band bottom, at a charge of 0. Methods can differ by half an eV or more on such a carrier, even on one structure.", "It didn't settle on every site, so a lower one may have been missed.", "The study in r²SCAN has these doubts, which the hybrid hasn't tested. A separate search, for the crystal's doping limits, found this defect lower, with a formation energy at the valence-band top of 3.20 eV at a charge of −1, though perhaps on another site. So a stable charge or a level may be missing or wrong here.", "HSE06 often makes so wide a gap too narrow, by a few tenths of an eV or, in the widest, by over 2 eV, so levels may lie further from one edge or both than is given, and one just inside the true gap may be missed.", "The remaining notes are on the crystal's structure and ground state.", "In our tests on crystals of molecules, so narrow a gap in r²SCAN+rVV10 was typically 25 to 40% narrower than HSE06's, which may itself be too narrow."]}, "run_times": {"this_property": ["Our DFT code, r²SCAN single point, 2 runs (70 atoms): 8 s (12 k-points) and 15 s (40 k-points) on 16 vCPUs (AMD EPYC).", "Our DFT code, r²SCAN single point with band energies, 3 runs (70 atoms): from 13 s (12 k-points, bands at 17 k-points) to 38 s (12 k-points, bands at 52 k-points) on 16 vCPUs (AMD EPYC), summing to 68 s.", "Our DFT code, HSE06 single point with band energies (70 atoms, 8 k-points, bands at 1 k-point): 3.1 min on 32 vCPUs (Intel Xeon).", "Our DFT code, r²SCAN DFPT Γ-point phonons, permittivity and Born charges with their ground state (70 atoms, 24 k-points, further k-points of its own for the field's response): 5.0 min on 16 vCPUs (AMD EPYC).", "pydefect, finite-size charge corrections, 16 runs: 2 to 9 s each on 4 vCPUs, summing to 49 s.", "Its runs, timed or not, include those on the perfect crystal, and the semilocal search for the defect's structures."]}}